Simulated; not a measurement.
{"formula": "C6H12Li2O12S2", "space_group": "P-1", "property": "band gap under pressure", "method": {"name": "r²SCAN+rVV10, from cells of slightly less and more volume with the shape and atoms relaxed, at 0 K", "program": "dft", "known_error": "In our tests of r²SCAN on nine mostly stiff crystals without moments, the gap's dE/d ln V was on average 1.0 eV from the measured one and its dE/dP 7 meV per GPa, though a soft crystal's error per GPa can be many times that."}, "notes": ["Its molecules, chains or layers are only weakly bound to one another, so the modulus, and any slope per GPa, is rough.", "The remaining notes are on the crystal's structure and ground state.", "The gap in r²SCAN+rVV10 is typically 20 to 30% too narrow, by our tests."], "caution": "Some of these results are doubtful; see the notes after them.", "values": {"gap_slope_with_pressure_meV_per_GPa": -3.5, "gap_slope_with_log_volume_eV": 0.1, "least_direct_gap_slope_with_log_volume_eV": -0.13, "hydrostatic_bulk_modulus_GPa": 26.8}, "structure": {"cell": {"a": 6.196, "b": 7.092, "c": 8.088, "alpha": 72.7, "beta": 69.34, "gamma": 66.55}, "sites": [["Li", "2i", 0.1975, 0.318, 0.0997], ["H", "2i", 0.0928, 0.0071, 0.3101], ["H", "2i", 0.1787, 0.0953, 0.4203], ["H", "2i", 0.2849, 0.6739, 0.8733], ["H", "2i", 0.3489, 0.6967, 0.0837], ["H", "2i", 0.3609, 0.9042, 0.9478], ["H", "2i", 0.4679, 0.2195, 0.3959], ["C", "2i", 0.3409, 0.3938, 0.6075], ["C", "2i", 0.3581, 0.5504, 0.6691], ["C", "2i", 0.4816, 0.3425, 0.4407], ["O", "2i", 0.1084, 0.5684, 0.2243], ["O", "2i", 0.1454, 0.1112, 0.6552], ["O", "2i", 0.2026, 0.0796, 0.2992], ["O", "2i", 0.1996, 0.1686, 0.9173], ["O", "2i", 0.2183, 0.5919, 0.8348], ["O", "2i", 0.4336, 0.751, 0.9633], ["S", "2i", 0.1301, 0.2664, 0.7476]], "relaxed_in": "r²SCAN+rVV10", "starting_structure": "a measured one from the Crystallography Open Database"}, "ground_state": {"method": "r²SCAN+rVV10", "program": "dft", "energy_above_hull_meV_per_atom": 104, "band_gap_eV": 3.47, "magnetic_order": "none"}, "notes_on_the_results": {"notes": ["With 2% less and more volume (steps of 0.02 in ln V), and the shape and atoms relaxed, the pressure changes by +0.58 and −0.49 GPa, which is a bulk modulus of 26.8 GPa. Each 1% of volume changes a by 0.38%, b by 0.24% and c by 0.34%, and the angles too.", "The r²SCAN+rVV10 gap changes by −3 meV when squeezed and by +1 meV when stretched, so dE/d ln V is 0.10 eV and dE/dP is −3.5 meV per GPa. The two sides differ, so that slope is rough.", "The least direct gap changes by +2 meV when squeezed and by −3 meV when stretched, so its dE/d ln V is −0.13 eV and its dE/dP is 4.7 meV per GPa.", "A slope of under 1 eV in the volume is within the method's error, so even its sign is unsure.", "The remaining notes are on the crystal's structure and ground state.", "Its volume ends 6% smaller than in the measured structure from which it began. The calculation leaves out thermal and zero-point expansion."]}, "run_times": {"this_property": ["r²SCAN+rVV10 relaxation in a fixed cell, 9 runs (34 atoms, 120 k-points): from 16 s (1 step) to 53 s (7 steps) on 16 vCPUs (AMD EPYC), summing to 5.8 min.", "r²SCAN+rVV10 single point with band energies, 3 runs (34 atoms, bands at 74 k-points): from 11 s to 13 s (both of those: 48 k-points) on 16 vCPUs (AMD EPYC), summing to 36 s.", "Together these used 1.7 vCPU-hours."]}}